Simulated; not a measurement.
{"formula": "Sr2V3O9", "space_group": "P2_1/c", "property": "orbital make-up of the electronic states", "method": {"name": "r²SCAN+U (U = 1 eV on V), with Löwdin's projections of the states", "program": "our DFT code", "known_error": "In our tests on eleven compounds of Cr to Ni, VASP's U, which acts on other orbitals than our DFT code's, gave the d states 1 to 9 points more of the valence edge, in one made the lowest empty state another band's, and moved the d states' centre up by up to 0.4 eV and the anion's p down by up to 0.6 in the five where those were compared, while another choice of orbitals often changes a share by 10 to 60% of itself."}, "notes": ["Our DFT code projects the states on free atoms' orbitals, made orthogonal by Löwdin's method, and our own script averages over energy, so counts and shares are approximate.", "A shell's centre is the mean energy of the middle 80% of its filled states, over all its element's atoms, and its marks are the means around their 10% and 90% points. Its count includes its share of the bonds, so a formally empty shell has one too.", "What a shell has below the lowest energy that is counted, as in the 2s bands of N, O and F, is left out, so its count can be short.", "Energies are from the valence-band top, and states are counted down to −12 eV. A shell may have gaps between its marks, so its centre is a mean and needn't be a level. Weight in a distant band can pull a mark far out, and the centre too.", "The U lowers the filled states of the shell that it acts on and raises the empty ones, so these figures depend on its size.", "The shares of the highest filled and the lowest empty state are means over any states that are degenerate with them. Those within 0.3 eV can differ, since a flatter band nearby can outweigh that state.", "The rest of the states lies in shells that aren't named, such as most elements' outer s, or in no orbital, as between the atoms. Most metals' empty p shells aren't projected on, so their neighbours' counts and shares take in part of that weight.", "The empty d shell of Sr is projected on for the shares, and not for the counts.", "The d shell of Sr is wide enough to take in part of the neighbours' states, so its weight in the filled states can be too high.", "The remaining notes are on the crystal's structure and ground state.", "r²SCAN+U can choose the wrong magnetic order, or give one to a crystal that really has none.", "A U can give moments to a compound with one d electron that really has none, as it does the metal SrVO₃, and VO₂, whose ions really pair."], "caution": "The crystal's structure or ground state is in some doubt; see the notes after the results.", "structure": {"cell": {"a": 6.96, "b": 16.252, "c": 7.291, "beta": 116.02}, "sites": [["Sr", "4e", 0.2479, 0.1254, 0.5004], ["Sr", "4e", 0.2497, 0.5483, 0.4968], ["V", "4e", 0.2492, 0.579, 0.9988], ["V", "4e", 0.25, 0.7445, 0.717], ["V", "4e", 0.2511, 0.1601, 0.0014], ["O", "4e", 0.0527, 0.2232, 0.8328], ["O", "4e", 0.0537, 0.5192, 0.8362], ["O", "4e", 0.1419, 0.0973, 0.1154], ["O", "4e", 0.1546, 0.6403, 0.1405], ["O", "4e", 0.2427, 0.7126, 0.4993], ["O", "4e", 0.3492, 0.6384, 0.8587], ["O", "4e", 0.3638, 0.0989, 0.8878], ["O", "4e", 0.4399, 0.518, 0.1626], ["O", "4e", 0.444, 0.2257, 0.1688]], "relaxed_in": "r²SCAN+U (U = 1 eV on V)", "starting_structure": "a calculated one from the Alexandria database"}, "values": {"filled_shells": {"V 3d": {"electrons_per_atom": 2.9, "centre_eV": -4.13, "lower_mark_eV": -5.3, "upper_mark_eV": -1.5}, "O 2p": {"electrons_per_atom": 4.9, "centre_eV": -3.33, "lower_mark_eV": -5.0, "upper_mark_eV": -1.8}}, "shares_within_0.3_eV_of_the_valence_band_top_percent": {"V 3d": 73, "O 2p": 24, "Sr 4d": 1, "the rest": 2}, "shares_within_0.3_eV_of_the_conduction_band_bottom_percent": {"V 3d": 78, "O 2p": 18, "Sr 4d": 1, "the rest": 3}, "shares_of_the_highest_filled_state_percent": {"V 3d": 71, "O 2p": 27, "Sr 4d": 1, "the rest": 2}, "shares_of_the_lowest_empty_state_percent": {"V 3d": 81, "O 2p": 16, "Sr 4d": 1, "the rest": 3}}, "ground_state": {"method": "r²SCAN+U", "program": "our DFT code", "energy_above_hull_meV_per_atom": 0, "magnetic_order": "antiferromagnetic"}, "notes_on_the_results": {"notes": ["The remaining notes are on the crystal's structure and ground state.", "The electrons with a U may settle in several states, and this is the lowest that a search found in this cell."]}, "run_times": {"this_property": ["Our DFT code, r²SCAN+U single point with density of states, 2 runs (112 atoms, 36 k-points, 160-point k-mesh for the density of states, spin-polarised): 17 to 32 min each on 32 vCPUs.", "Of these, the runs added for the analysis of the shells (methods run: r²SCAN+U) used 17 vCPU-hours.", "Of these, the runs added for the analysis of the band edges (methods run: r²SCAN+U) used 8.9 vCPU-hours.", "A calculation may also rest on runs that weren't added for it."]}}